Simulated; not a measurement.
{"formula": "RbKGa2F8", "space_group": "I-4", "property": "spin–orbit splittings at the band edges", "method": {"name": "r²SCAN with spin–orbit coupling", "program": "dft", "known_error": "In our tests on 11 semiconductors with no atom heavier than tellurium, r²SCAN's split-off energies were typically 5% under the measured ones (in Carrier and Wei, arXiv:cond-mat/0403409), while its gaps are usually too narrow, and its spin splittings have had only one test against measurement (Sakano et al., arXiv:1205.3005)."}, "notes": ["The bands, and so the gap, were made self-consistent with spin–orbit coupling, with no atom moved.", "The remaining notes are on the crystal's structure and ground state.", "The gap of a halide in r²SCAN is typically 25 to 35% too narrow, by our tests."], "values": {"r²SCAN_gap_without_the_coupling_eV": 6.71, "r²SCAN_gap_with_the_coupling_eV": 6.7, "valence_top_at": "Γ", "conduction_bottom_at": "Γ", "valence_spin_splitting_meV": 0, "valence_spin_splitting_coefficient_α_eV_Å": "under 0.05", "conduction_spin_splitting_meV": 0, "conduction_spin_splitting_coefficient_α_eV_Å": "under 0.05"}, "structure": {"cell": {"a": 5.731, "c": 12.083}, "sites": [["Rb", "2a", 0, 0, 0], ["K", "2c", 0, 0.5, 0.25], ["Ga", "2b", 0, 0, 0.5], ["Ga", "2d", 0, 0.5, 0.75], ["F", "8g", 0.1377, 0.2181, 0.4173], ["F", "8g", 0.1559, 0.7093, 0.8302]], "relaxed_in": "r²SCAN", "starting_structure": "a calculated one from the Alexandria database"}, "ground_state": {"method": "r²SCAN", "program": "dft", "energy_above_hull_meV_per_atom": 64, "magnetic_order": "none"}, "notes_on_the_results": {"notes": ["Without the coupling, neither edge is a threefold level that lies clear of the other bands, so no split-off energy is given.", "Spins at the valence edge: the band's two branches lie within 1 meV of each other. Near Γ they have no splitting that is linear in k, or one with a coefficient under 0.05 eV Å. The fit gives about 0.013, which is too small to be resolved here.", "Spins at the conduction edge: the band's two branches lie within 1 meV of each other. Near Γ they have no splitting that is linear in k, or one with a coefficient under 0.05 eV Å."]}, "run_times": {"this_property": ["r²SCAN+SOC single point with band energies (12 atoms, 4×4×4 k-mesh, with a search for the band edges over many further k-points): 12 s on 16 vCPUs (AMD EPYC)."]}}